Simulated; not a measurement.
{"formula": "SrMg2Pd2Sn2", "space_group": "R-3m", "property": "Bader charges", "method": {"name": "r²SCAN, with Bader's analysis of the density", "program": "our DFT code", "known_error": "In our tests on over 100 crystals, our DFT code's and VASP's mean charges of an element differed by 0.01 e in the median, and by about 0.3 e at most, in perchlorates, where our DFT code's match a calculation with all the electrons."}, "notes": ["A Bader charge is not an oxidation state: in a salt it's usually smaller, and in an alloy it also counts how the atoms share the space.", "Our own script averages the atoms' charges, and gives any maximum of the density on a bond between two like atoms of a non-metal or metalloid to those atoms.", "Electrons between the atoms, as in an electride, count as an atom's unless the density has a maximum there.", "The values leave out spin–orbit coupling."], "values": {"mean_charges_e": {"Sr": 1.39, "Mg": 1.55, "Pd": -1.36, "Sn": -0.89}, "mean_basin_volumes_Å3": {"Sr": 21.5, "Mg": 6.3, "Pd": 27.8, "Sn": 35.2}}, "structure": {"cell": {"a": 4.546, "c": 26.842}, "sites": [["Sr", "3a", 0, 0, 0], ["Mg", "6c", 0, 0, 0.1395], ["Pd", "6c", 0, 0, 0.4444], ["Sn", "6c", 0, 0, 0.2517]], "relaxed_in": "r²SCAN", "starting_structure": "a calculated one from the Alexandria database"}, "ground_state": {"method": "r²SCAN", "program": "our DFT code", "energy_above_hull_meV_per_atom": 59, "magnetic_order": "none"}, "run_times": {"this_property": ["Our DFT code, r²SCAN single point with Bader charges (7 atoms, 578 k-points): 19 s on 4 vCPUs (AMD EPYC)."]}}